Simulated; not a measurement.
{"formula": "PrRe2", "space_group": "P6_3/mmc", "property": "electric field gradients and quadrupole couplings", "method": {"name": "r²SCAN", "program": "our DFT code", "known_error": "In our tests on 74 crystals, 83 quadrupole couplings of various elements lay typically 10% from the measured ones, and within 25% four times in five, though small ones can be far off."}, "notes": ["The gradients are for atoms at rest. Vzz is the tensor's principal value of largest size. A coupling is the size of eQVzz/h, for the isotope's tabulated quadrupole moment Q (Stone, IAEA, INDC(NDS)-0833, 2021). A site's number counts its element's sites in the structure's order. The gradients are calculated with harder PAW data than usual, which can change the gradients at elements other than Re by about a tenth.", "Spin–orbit coupling is left out, which can move the gradients at and beside Re. In our tests it moved some heavy elements' by next to nothing, and Bi's in Bi₂Se₃ by over half.", "In our tests on five metals of lanthanides with 4f in the core, each relaxed in both codes, our DFT code's and VASP's gradients at atoms other than the lanthanide and Pt differed by up to a quarter, and small ones and their asymmetries by more.", "Any hyperfine field from the 4f moments of Pr is left out.", "The remaining notes are on the crystal's structure and ground state.", "Pr is calculated as trivalent, with its 4f electrons held in the core, so their moment and levels are left out. Its PAW file is pslibrary's, regenerated with an added f projector that was set by agreement with VASP.", "The ground state's values with spin–orbit coupling are our DFT code's without it, plus the changes that VASP finds in r²SCAN, since our DFT code can't add it with our PAW files that hold 4f electrons in the core."], "structure": {"cell": {"a": 5.523, "c": 8.93}, "sites": [["Pr", "4f", "1/3", "2/3", 0.0622], ["Re", "2a", 0, 0, 0], ["Re", "6h", 0.8306, 0.6612, 0.25]], "relaxed_in": "r²SCAN", "starting_structure": "a calculated one from the Materials Project"}, "values": {"sites": {"Pr": {"Vzz_1e21_V_per_m2": null}, "Re1": {"Vzz_1e21_V_per_m2": -28.8, "asymmetry": 0.0, "Vzz_axis": "along c", "isotope": "187Re", "quadrupole_coupling_size_MHz": 1352, "highest_NQR_line_MHz": 406}, "Re2": {"Vzz_1e21_V_per_m2": -23.6, "asymmetry": 0.12, "Vzz_axis": "at right angles to c", "isotope": "187Re", "quadrupole_coupling_size_MHz": 1109, "highest_NQR_line_MHz": 332}}}, "ground_state": {"method": "r²SCAN", "program": "our DFT code", "energy_above_hull_meV_per_atom": 86, "magnetic_order_without_4f_moments": "none"}, "notes_on_the_results": {"notes": ["In 10²¹ V/m², Vzz comes out as +4.43 (asymmetry 0.00) at Pr. That isn't given as a value, since the 4f electrons are frozen as a round shell, which leaves out their own gradient.", "By Löwdin's projections, Re1's d orbitals hold 5.93 electrons, and dxy + dx²−y² − (dxz + dyz)/2 − dz² is +0.16, with z along the axis of Vzz; Re2's d orbitals hold 5.94 electrons, and dxy + dx²−y² − (dxz + dyz)/2 − dz² is +0.17, with z along the axis of Vzz. These counts move charge from anions to cations, so they compare only between sites with like neighbours, and to about 0.03 electron. A positive imbalance makes Vzz more positive, but uneven p orbitals, which aren't counted, often outweigh it."]}, "run_times": {"this_property": ["Our DFT code, r²SCAN single point with electric field gradients (12 atoms, 1,008 k-points, 800 eV cutoff): 45 s on 16 vCPUs (AMD EPYC).", "Our DFT code, r²SCAN single point with electric field gradients (12 atoms, 486 k-points, 800 eV cutoff): 58 s on 4 vCPUs (AMD EPYC).", "Our DFT code, r²SCAN single point (12 atoms, 486 k-points): 35 s on 4 vCPUs (AMD EPYC).", "Together these used 18 vCPU-minutes."]}}